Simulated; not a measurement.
{"formula": "AlCrS3", "space_group": "Pnma", "property": "band gap", "method": {"name": "HSE06, without phonons or spin–orbit coupling", "program": "dft", "known_error": "In our tests on 44 magnetic insulators of 3d metals, HSE06 missed the measured gap, mostly an edge of absorption, by 0.7 eV on average, and was usually too wide."}, "notes": ["HSE06's band edges were sought on its k-mesh, at points where the ground state's bands lie at or near their edges, and where its own levels pointed to a narrower gap. So a place that symmetry doesn't fix is usually taken from those bands, and is only rough.", "HSE06 can open a false gap in a magnetic chalcogenide, pnictide or intermetallic compound of V, Cr, Fe, Co or Ni that is really a metal, or make a real gap far too wide: in one of our tests three times the measured one.", "Excitations within a partly filled d shell can absorb light far below this gap.", "Coordinates of k are in the reciprocal axes of the conventional cell.", "The remaining notes are on the crystal's structure and ground state.", "r²SCAN can choose the wrong magnetic order, or give one to a crystal that really has none."], "values": {"band_gap_eV": 2.97, "gap_type": "indirect", "valence_top_at": "Γ", "conduction_bottom_at": "near k = (0.49, 0.26, 0)", "least_direct_gap_eV": 3.07, "least_direct_gap_at": "zone-boundary point k = (0, 0, 0.5)"}, "structure": {"cell": {"a": 9.751, "b": 3.58, "c": 11.819}, "sites": [["Al", "4c", 0.2322, 0.25, 0.2046], ["Cr", "4c", 0.4045, 0.25, 0.8898], ["S", "4c", 0.2618, 0.25, 0.3917], ["S", "4c", 0.4045, 0.25, 0.6812], ["S", "4c", 0.4245, 0.25, 0.0962]], "relaxed_in": "r²SCAN", "starting_structure": "a guess, made by putting other elements into another crystal's structure, and relaxing or resizing it with learned potentials"}, "ground_state": {"method": "r²SCAN", "program": "dft", "energy_above_hull_meV_per_atom": 0, "band_gap_eV": 2.09, "magnetic_order": "antiferromagnetic"}, "run_times": {"this_property": ["HSE06 single point with band energies (20 atoms, 24 k-points, bands at 8 k-points, spin-polarised): 88 s on 16 vCPUs (AMD EPYC)."]}}